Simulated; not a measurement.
{"formula": "Sr5Nb4O15", "space_group": "P-3c1", "property": "the electronic and static permittivities, Born charges and optical vibrations at Γ", "method": {"name": "the dielectric response, starting from the crystal as relaxed in B3LYP", "program": "our DFT code", "run_in": "B3LYP", "by_quantity": ["birefringence: B3LYP, of the electrons alone, at long wavelengths; in size", "refractive index: B3LYP, of the electrons alone, at long wavelengths"], "in_general": "Perturbation theory gives the electronic permittivity and, except in most magnets, the Born charges. Where it can't take the ground state's functional, another stands in. Harmonic vibrations give the ions' part. Against measurements, r²SCAN's electronic permittivity was typically 5% off (HSE06's 2%), at worst 31% high or 66% low, and the top frequency 3%. Across 120 crystals, r²SCAN's static permittivity was typically 4% off below 20, and 21% above. Our DFT code gives the electrons' response and force constants. A repeat uses VASP. Our own scripts take slopes where runs give only forces or Berry phases, impose symmetry and sum rules, find the modes, and apply Gonze and Lee's formulas.", "caveats": ["Our DFT code calculated the response to a field and the vibrations at Γ by perturbation theory in B3LYP, for the relaxed crystal. The force constants come from a coarser k-mesh than usual, and are corrected by the change that r²SCAN shows between the two. The field's k-mesh was a little too coarse. So the response is corrected by two thirds of the change that r²SCAN shows from that mesh to a converged one, since HSE06's electronic permittivity changed by about that share in our tests.", "Those differ slightly, which adds to the error of any difference between the runs, and can by itself fail a check."]}, "caution": "Some of these results are doubtful; see the notes after them.", "values": {"electronic_permittivity": 4.2, "static_permittivity": null, "refractive_index": 2.05, "birefringence": 0.131, "lowest_optical_vibration_at_Γ_in_cm⁻¹": 35, "highest_vibration_at_Γ_without_the_longitudinal_shift_in_cm⁻¹": 844, "highest_vibration_at_Γ_with_the_longitudinal_shift_in_cm⁻¹": 845}, "structure": {"cell": {"a": 5.706, "c": 23.268}, "sites": [["Sr", "2a", 0, 0, 0.25], ["Sr", "4d", "1/3", "2/3", 0.0272], ["Sr", "4d", "1/3", "2/3", 0.3581], ["Nb", "4c", 0, 0, 0.0922], ["Nb", "4d", "1/3", "2/3", 0.1977], ["O", "6f", 0.4555, 0, 0.25], ["O", "12g", 0.0939, 0.3275, 0.4431], ["O", "12g", 0.1182, 0.3333, 0.655]], "relaxed_in": "B3LYP", "starting_structure": "a measured one from the Crystallography Open Database"}, "notes_on_the_results": {"notes": ["Our DFT code calculated the response to a field and the vibrations at Γ by perturbation theory in B3LYP, for the relaxed crystal. The force constants come from a coarser k-mesh than usual, and are corrected by the change that r²SCAN shows between the two. The field's k-mesh was a little too coarse. So the response is corrected by two thirds of the change that r²SCAN shows from that mesh to a converged one, since HSE06's electronic permittivity changed by about that share in our tests. Uncorrected, its mean is 4.18.", "Electronic permittivity ε∞, with the ions held: 4.38 in the plane of a and b and 3.85 along c, with a mean of 4.20. Well below the gap and above the vibrations, the mean gives a refractive index of 2.050, and the birefringence is 0.131, with the lower index for a field along c.", "Born charges in e, as means over directions, with their range over an element's sites: Sr +2.37 to +2.91, Nb +5.94 to +7.21, O −2.92 to −2.37.", "The static permittivity is too unsure to count as a result. It rests on a polar vibration so soft, at 40 cm⁻¹, that a small error in the forces would change it by more than a fifth. As calculated, the static permittivity would be 240 in the plane of a and b and 24.6 along c, with a mean of 168. The polar vibrations' mean frequency, weighted by what each adds and taken over inverse squares, is only roughly 45 cm⁻¹.", "Optical vibrations at Γ, without the longitudinal shift, run from 35 to 844 cm⁻¹, and number 141. The lowest one's kinetic energy is 60% O, 20% Nb and 20% Sr, and the highest one's 98% O. With the field that a long polar wave brings, the highest frequency in any direction is 845 cm⁻¹."], "on_the_method": {"caveats": ["The static permittivity is too unsure to count as a result. It rests on a polar vibration so soft, at 40 cm⁻¹, that a small error in the forces would change it by more than a fifth."]}}, "run_times": {"this_calculation": ["Our DFT code, B3LYP DFPT Γ-point phonons with their ground state (48 atoms, 9 k-points): 38 min on 32 vCPUs (AMD EPYC).", "Our DFT code, r²SCAN DFPT Γ-point phonons with their ground state, 2 runs (48 atoms): 1.8 min (16 k-points) and 2.4 min (9 k-points) on 16 vCPUs.", "Our DFT code, B3LYP single point (48 atoms, 9 k-points): 43 s on 16 vCPUs (Intel Xeon).", "Our DFT code, B3LYP DFPT permittivity and Born charges with their ground state (48 atoms, 9 k-points): 5.5 min on 32 vCPUs (AMD EPYC).", "Our DFT code, r²SCAN DFPT permittivity and Born charges with their ground state (48 atoms, 9 k-points): 3.8 min on 16 vCPUs (Intel Xeon).", "Our DFT code, r²SCAN DFPT permittivity and Born charges with their ground state (48 atoms, 16 k-points, further k-points of its own for the field's response): 85 s on 16 vCPUs (Intel Xeon).", "Together these used 26 vCPU-hours."]}}